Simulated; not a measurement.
{"formula": "Mg2RhSn", "space_group": "P6_3/mmc", "property": "relaxed structure and formation energy", "method": {"name": "r²SCAN", "program": "dft", "known_error": "On alloys and other crystals with few anions or none in our tests, it missed measured formation enthalpies by 0.05 eV per atom and volumes by 1.5% on average. Its competing phases and elements may have used one too. Put on one zero, their energies agreed within 0.13 meV per atom in nine of ten, but about one magnetic run in fifty ended in another state."}, "notes": ["A learned potential took the relaxation's first steps, and DFT finished it. No distortion of lower symmetry was looked for, except any that an order of spins or orbitals brings, so the crystal may be unstable against one.", "The values with spin–orbit coupling rest on a further run, with no atom moved. All the others leave it out.", "The hull is built from a list of measured and predicted phases of these elements, in the same method. Most of those were relaxed by a learned potential and then loosely by DFT, which in a few left the potential's cell as it was.", "In our tests the cohesive energies of 22 transition metals missed by 0.4 eV per atom on average, and a compound carries its elements' errors in proportion.", "The states at the Fermi level are averaged over about 0.1 eV.", "The formation energy is relative to hcp Mg, fcc Rh and grey Sn.", "Our list of phases has no other structure of this formula, so none was compared.", "r²SCAN puts grey tin, the reference for Sn, about 0.1 eV per atom too far below white tin, the metal (against the real difference in Mehl et al., arXiv:2010.07168). So a metal's formation energy can be about 0.1 eV too high for each Sn atom, as our fit to measured intermetallics also finds, with a wide scatter. That changes its energy above the hull only where elemental Sn is a competing phase."], "structure": {"cell": {"a": 4.529, "c": 8.64}, "sites": [["Mg", "4f", "1/3", "2/3", 0.5765], ["Rh", "2c", "1/3", "2/3", 0.25], ["Sn", "2b", 0, 0, 0.25]], "relaxed_in": "r²SCAN", "before_relaxation": {"source": "a calculated one from the Open Quantum Materials Database", "space_group": "P6_3/mmc", "cell": {"a": 4.573, "c": 8.612}, "sites": [["Mg", "4f", "1/3", "2/3", 0.5754], ["Rh", "2c", "1/3", "2/3", 0.25], ["Sn", "2b", 0, 0, 0.25]]}}, "values": {"formation_energy_eV_per_atom": -0.479, "energy_above_hull_meV_per_atom": 0, "cohesive_energy_eV_per_atom": 3.51, "band_gap_eV": 0.0, "states_at_fermi_level_per_eV_per_atom": 0.33, "unenhanced_sommerfeld_coefficient_mJ_per_K2_per_mol_of_atoms": 0.78, "density_g_per_cm3": 5.85, "volume_Å3_per_atom": 19.18, "magnetic_order": "none", "formation_energy_with_spin_orbit_eV_per_atom": -0.477, "band_gap_with_spin_orbit_eV": 0.0, "states_at_fermi_level_with_spin_orbit_per_eV_per_atom": 0.33, "dimensions_of_bonding": 3, "is_polar": false, "nearest_neighbours_Å": {"Rh–Sn": 2.61, "Mg–Rh": 2.82}, "neighbours": {"Mg": "4 Rh (1 at 2.82 and 3 at 3.01 Å), 4 Mg (3 at 2.93 and 1 at 3.00 Å) and 3 Sn at 3.01 Å", "Rh": "3 Sn at 2.61 Å and 8 Mg (2 at 2.82 and 6 at 3.01 Å)", "Sn": "3 Rh at 2.61 Å and 6 Mg at 3.01 Å"}, "lowest_mixture_of_other_formulas": [{"formula": "Mg2Sn", "space_group": "Fm-3m", "share_of_atoms": 0.5, "formation_energy_eV_per_atom": -0.26, "structure_is_from": "the Materials Project"}, {"formula": "Mg2Rh3Sn", "space_group": "P-3m1", "share_of_atoms": 0.5, "formation_energy_eV_per_atom": -0.664, "structure_is_from": "OQMD"}], "energy_above_that_mixture_meV_per_atom": -17}, "notes_on_the_results": {"notes": ["The relaxed crystal is itself among the listed phases, one from OQMD.", "No moments survive from a start with parallel spins."]}, "run_times": {"relaxation_and_ground_state": ["The learned potential PET-MAD, first guess at the structure, which DFT may not use (8 atoms): 12 s on 4 vCPUs (Intel Xeon).", "r²SCAN single point, 4 runs (8 atoms): from 7 s (256 k-points, light settings) to 14 s (256 k-points, spin-polarised, light settings) on 4 vCPUs (AMD EPYC), summing to 44 s.", "r²SCAN relaxation (8 atoms, 320 k-points, 6 steps): 13 s on 4 vCPUs (AMD EPYC).", "r²SCAN relaxation (8 atoms, 726 k-points, 5 steps): 5 s on 16 vCPUs (AMD EPYC).", "r²SCAN single point with band energies (8 atoms, 405 k-points, bands at 147 k-points): 24 s on 4 vCPUs (AMD EPYC).", "r²SCAN single point with density of states (8 atoms, 196 k-points, 1,568-point k-mesh for the density of states): 15 s on 4 vCPUs (AMD EPYC).", "r²SCAN+SOC single point with density of states (8 atoms, 196 k-points, 1,568-point k-mesh for the density of states): 15 s on 16 vCPUs (AMD EPYC).", "Together these used 13 vCPU-minutes."]}}